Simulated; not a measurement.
{"formula": "Ni6Si2B", "space_group": "P-62m", "property": "plasma frequency and Fermi velocity", "method": {"name": "r²SCAN", "program": "The DFT code and BoltzTraP2 26.3.1", "known_error": "In our tests on 28 metals, its plasma frequencies missed the measured ones by 13% in the median and were mostly too high, most of all in the magnets Fe and FeSn, at 1.7 and 2.6 times the measured."}, "notes": ["BoltzTraP2 interpolated the bands from 192 irreducible k-points. The sums over the Fermi surface are at 300 K, without spin–orbit coupling. The plasma frequency is Drude's, unscreened. All electrons are taken to have one mean free path λ, which isn't calculated. Correlations that make electrons heavier are left out."], "values": {"plasma_frequency_eV": 4.23, "rms_fermi_velocity_1e5_m_per_s": 4.11, "resistivity_times_mean_free_path_1e-16_ohm_m2": 11.6, "lowest_plasma_frequency_eV": 3.67, "highest_plasma_frequency_eV": 5.17, "resistivity_times_mean_free_path_along_best_axis_1e-16_ohm_m2": 7.57, "resistivity_times_mean_free_path_along_worst_axis_1e-16_ohm_m2": 15.7}, "structure": {"cell": {"a": 6.065, "c": 2.826}, "sites": [["Ni", "3f", 0.2451, 0, 0], ["Ni", "3g", 0.6106, 0, 0.5], ["Si", "2c", "1/3", "2/3", 0], ["B", "1b", 0, 0, 0.5]], "relaxed_in": "r²SCAN", "starting_structure": "a measured one from the Crystallography Open Database"}, "ground_state": {"method": "r²SCAN", "program": "dft", "energy_above_hull_meV_per_atom": 0, "magnetic_order": "none"}, "notes_on_the_results": {"notes": ["The plasma frequency is 3.67 eV in the ab plane and 5.17 along c, with a root mean square of 4.23.", "The resistivity times λ is 15.7 × 10⁻¹⁶ Ω m² in the ab plane and 7.57 along c, with a harmonic mean of 11.6."]}, "run_times": {"this_property": ["r²SCAN single point with band energies, 2 runs (9 atoms, 686 k-points): 18 s (bands at 90 k-points) and 25 s (bands at 192 k-points) on 4 vCPUs (AMD EPYC).", "r²SCAN single point with band energies (9 atoms, 686 k-points, bands at 320 k-points): 15 s on 16 vCPUs (AMD EPYC).", "BoltzTraP2, band interpolation and Boltzmann transport, 2 runs (9 atoms, 7 bands): 4 s (192 irreducible k-points) and 5 s (90 irreducible k-points) on 4 vCPUs (Intel Xeon).", "Together these used 7.5 vCPU-minutes."]}}